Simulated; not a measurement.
{"formula": "InGa3Sn2", "space_group": "Cmcm", "property": "orbital make-up of the electronic states", "method": {"name": "r²SCAN, with Löwdin's projections of the states", "program": "our DFT code", "known_error": "In our tests on 61 crystals, our DFT code and VASP agreed within 0.05 eV on a centre and 1 point on a share nine times in ten, but another choice of orbitals often changes a share by 10 to 60% of itself, and typically moves a centre by 0.1 eV, or by 0.3 for an early metal's d and 0.7 for a metal's p."}, "notes": ["Our DFT code projects the states on free atoms' orbitals, made orthogonal by Löwdin's method, and our own script averages over energy, so counts and shares are approximate.", "A shell's centre is the mean energy of the middle 80% of its filled states, over all its element's atoms, and its marks are the means around their 10% and 90% points. Its count includes its share of the bonds, so a formally empty shell has one too.", "Energies are from the Fermi level, and states are counted down to −17 eV. A shell may have gaps between its marks, so its centre is a mean and needn't be a level. Weight in a distant band can pull a mark far out, and the centre too.", "Densities of states are of both spins, and are converged to about 5%, except beside narrow peaks and in dips. Those at the Fermi level are averaged over about 0.1 eV, so beside a steep edge they take in its tail.", "The rest of the states lies in shells that aren't named, such as most elements' outer s, or in no orbital, as between the atoms.", "These states are calculated without spin–orbit coupling, which would split In 5p and Sn 5p.", "The remaining notes are on the crystal's structure and ground state.", "r²SCAN puts grey tin, the reference for Sn, about 0.1 eV per atom too far below white tin, the metal (against the real difference in Mehl et al., arXiv:2010.07168). So a metal's formation energy can be about 0.1 eV too high for each Sn atom, as our fit to measured intermetallics also finds, with a wide scatter. That changes its energy above the hull only where elemental Sn is a competing phase."], "values": {"filled_shells": {"In 5s": {"electrons_per_atom": 1.2, "centre_eV": -4.89, "lower_mark_eV": -8.8, "upper_mark_eV": -1.2}, "In 5p": {"electrons_per_atom": 1.6, "centre_eV": -3.72, "lower_mark_eV": -9.2, "upper_mark_eV": -0.6}, "Ga 4s": {"electrons_per_atom": 1.2, "centre_eV": -5.97, "lower_mark_eV": -10.0, "upper_mark_eV": -1.5}, "Ga 4p": {"electrons_per_atom": 2.1, "centre_eV": -3.93, "lower_mark_eV": -8.7, "upper_mark_eV": -0.7}, "Sn 5s": {"electrons_per_atom": 1.4, "centre_eV": -6.73, "lower_mark_eV": -10.1, "upper_mark_eV": -1.9}, "Sn 5p": {"electrons_per_atom": 2.2, "centre_eV": -3.2, "lower_mark_eV": -8.1, "upper_mark_eV": -0.6}}, "states_at_the_fermi_level_per_eV_per_atom": 0.42, "mean_states_per_eV_per_atom_in_ranges_from_the_fermi_level": {"−1.5 to 0 eV": 0.42, "−0.3 to 0 eV": 0.41, "0 to 0.3 eV": 0.41, "0 to 1.5 eV": 0.41}, "shares_at_the_fermi_level_percent": {"Ga 4p": 33, "Sn 5p": 33, "In 5p": 11, "Ga 4s": 10, "Sn 5s": 6, "In 5s": 4, "the rest": 2}, "states_at_the_fermi_level_per_eV_per_atom_of_its_element": {"In 5s": 0.11, "In 5p": 0.29, "Ga 4s": 0.08, "Ga 4p": 0.28, "Sn 5s": 0.079, "Sn 5p": 0.41}}, "structure": {"cell": {"a": 13.107, "b": 7.616, "c": 5.725}, "sites": [["In", "4c", 0, 0.3342, 0.25], ["Ga", "4a", 0, 0, 0], ["Ga", "8e", 0.3319, 0, 0], ["Sn", "8g", 0.1659, 0.8324, 0.25]], "relaxed_in": "r²SCAN", "starting_structure": "a calculated one from the Alexandria database"}, "ground_state": {"method": "r²SCAN", "program": "our DFT code", "energy_above_hull_meV_per_atom": 105, "magnetic_order": "none"}, "notes_on_the_results": {"notes": ["Within 1.5 eV of the Fermi level the density of states, per eV and atom and averaged over about 0.1 eV, is highest (0.47) at the upper end of that range. Within 1.5 eV of the Fermi level it is lowest (0.34) at +0.75 eV."]}, "run_times": {"this_property": ["Our DFT code, r²SCAN single point with density of states (12 atoms, 6×6×6 k-mesh, 1,200-point k-mesh for the density of states): 46 s on 16 vCPUs (Intel Xeon)."]}}